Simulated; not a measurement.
{"material": "Na(110) on HfO₂(111) (baddeleyite structure)", "family": "metal films on oxides and halides", "design": {"metal": "Na(110)", "substrate": "HfO2(111)"}, "interface": "Na(110) on HfO₂(111) (baddeleyite structure)", "metal_structure": "bcc", "model": "A clean film on a clean face, at 0 K. It is strained to a common cell with at least six of its atoms to a layer, and never to a smaller one or a multiple of that, even where the two lattices match, so it usually meets the face at many different sites. The work of adhesion is the work to part them, or twice the metal's surface energy if that is less. The contact angle follows from it by the Young–Dupré equation.", "method": "r²SCAN+rVV10 with PAW at 450 eV, in the DFT code. The learned potential PET-MAD searched for the face's reconstruction and the film's placing, and DFT relaxed the lowest that it found, with the ceramic's lower half held and the film's outer layers rigid. There is no dipole correction. Each material's crystal and surface energy, and an insulator's band edges, were calculated once beforehand, and aren't among this design's timed runs.", "check_against_measurements": {"summary": "The work of adhesion was compared with published wetting, mostly read at second hand (Harding 1970, Ogino 1973, Li 1992, Gladkikh 2015, and others). Nearly all is of liquid drops, whose works were divided by 0.78, the median ratio of the liquids' measured tensions to the calculated surface energies. On 46 pairs, changes were 0.73 J/m² off, against 0.84 for predicting none, but changes of substrate alone were no better than predicting none, and Fe, Co and Ni on silica came out about 1 J/m² too low. So the least change is supported only for a change of metal. A single contact angle, fitted to all pairs, does better, at 0.60. Pairs that reacted in the laboratory were left out, though some are allowed here, such as Ti on MgO. The angle was not scored, and the height and the barrier are unchecked. Three pairs that were found later, on Y₂O₃ and BaTiO₃, were missed by 0.4 to 0.6 J/m², and leave those figures nearly as they are. Only 16 of the listed crystals were compared, so the rest are unchecked, as are films of Sb, Bi and compounds.", "properties": {"work of adhesion": {"bar": "missed, with an error in a change of 0.73 J/m² where at most 0.45 was allowed, and 73% of signs right where 80% were needed", "least_change_taken_as_resolved": "0.8 J/m²"}}, "failed": {"a work of adhesion's change between two substrates": "an error in a change of 0.68 J/m², against a bar of 0.45 and 0.60 for predicting no change"}}, "warnings": ["A barrier below about 1 eV may be no barrier at all, since r²SCAN's Fermi level stops near its own conduction edge, which lies up to 0.8 eV below HSE06's."], "caution": "Some of these results are doubtful; see the notes after them.", "work_of_adhesion_J_per_m2": 0.53, "work_to_part_J_per_m2": 0.64, "work_to_part_before_sides_relax_J_per_m2": 0.71, "work_to_part_by_PET_MAD_J_per_m2": 0.6, "given_back_as_sides_relax_J_per_m2": {"film": 0.02, "ceramic": 0.05}, "contact_angle_degrees": 0, "metal_surface_energy_J_per_m2": 0.26, "ceramic_surface_energy_mean_of_both_faces_J_per_m2": 1.7, "first_layer_above_highest_ceramic_atom_angstrom": 1.91, "first_layer_to_nearest_ceramic_atom": {"Na–O": {"least_angstrom": 2.23, "mean_angstrom": 2.34, "film_atoms": 8, "film_atoms_near_the_least": 8, "near_means_within_angstrom": 0.35}, "Na–Hf": {"least_angstrom": 3.55, "mean_angstrom": 3.64, "film_atoms": 8, "film_atoms_near_the_least": 8, "near_means_within_angstrom": 0.35}}, "in_the_top_angstrom_of_a_cell_of_the_bare_face": "4 O and 1 Hf", "area_angstrom2": 97.4, "film_principal_strains": [-0.002, -0.0262], "angle_as_laid_between_film_shortest_in_plane_bond_and_face_shortest_repeat_degrees": 0.0, "k_mesh": [4, 2, 1], "electron_barrier_with_HSE06_edges_eV": 0.84, "ceramic_HSE06_gap_on_its_mesh_eV": 5.71, "barrier_range_over_the_middle_atoms_eV": 0.88, "barrier_definition": "The bulk's HSE06 conduction edge, lined up on the electrostatic potential at the slab's middle atoms, less the slab's r²SCAN+rVV10 Fermi level. The range is the span of those atoms' line-ups. That span is between single sites of a thin, relaxed slab, and isn't the mean's error. In 173 test designs the innermost atoms alone moved the mean by at most about 0.25 eV.", "bulk_HSE06_and_r2SCAN_edges_seconds_on_16_CPUs": 60, "crystals": ["HfO₂ is indexed in P21/c, with a = 5.092 Å, b = 5.184 Å, c = 5.259 Å, β = 99.3°, as DFT relaxed it."], "structure_relaxed_by_PET_MAD": {"cell_angstrom": [[7.267, 0.0, 0.0], [1.064, 13.404, 0.0], [0.0, 0.0, 29.855]], "elements": ["O", "O", "O", "O", "O", "O", "O", "O", "Hf", "Hf", "Hf", "Hf", "Hf", "Hf", "Hf", "Hf", "O", "O", "O", "O", "O", "O", "O", "O", "O", "O", "O", "O", "O", "O", "O", "O", "Hf", "Hf", "Hf", "Hf", "Hf", "Hf", "Hf", "Hf", "O", "O", "O", "O", "O", "O", "O", "O", "O", "O", "O", "O", "O", "O", "O", "O", "Hf", "Hf", "Hf", "Hf", "Hf", "Hf", "Hf", "Hf", "O", "O", "O", "O", "O", "O", "O", "O", "Na", "Na", "Na", "Na", "Na", "Na", "Na", "Na", "Na", "Na", "Na", "Na", "Na", "Na", "Na", "Na", "Na", "Na", "Na", "Na", "Na", "Na", "Na", "Na", "Na", "Na", "Na", "Na", "Na", "Na", "Na", "Na"], "positions_angstrom": [[3.306, 3.54, 5.5], [7.472, 10.242, 5.5], [6.206, 2.864, 5.762], [3.104, 9.566, 5.762], [1.013, 5.406, 5.832], [5.178, 12.108, 5.832], [4.812, 6.222, 6.024], [1.711, 12.924, 6.024], [2.962, 5.24, 6.432], [7.127, 11.941, 6.432], [6.527, 4.831, 6.506], [3.426, 11.533, 6.506], [4.325, 2.302, 6.684], [1.224, 9.004, 6.684], [0.366, 1.568, 6.77], [4.532, 8.27, 6.77], [5.73, 0.674, 7.08], [2.629, 7.376, 7.08], [2.417, 1.566, 7.152], [6.583, 8.268, 7.152], [4.611, 4.088, 7.614], [1.51, 10.79, 7.614], [0.294, 3.426, 7.744], [4.459, 10.128, 7.744], [6.773, 5.786, 8.302], [3.672, 12.488, 8.302], [2.439, 5.121, 8.471], [6.604, 11.823, 8.471], [0.431, 0.906, 8.705], [4.596, 7.608, 8.705], [4.34, 1.838, 8.887], [1.239, 8.54, 8.887], [2.438, 0.87, 9.251], [6.603, 7.572, 9.251], [5.83, 0.379, 9.336], [2.729, 7.081, 9.336], [0.58, 4.411, 9.484], [4.746, 11.113, 9.484], [3.988, 3.92, 9.586], [0.887, 10.62, 9.589], [2.139, 2.944, 9.982], [6.302, 9.644, 9.98], [5.986, 3.911, 10.198], [2.884, 10.612, 10.197], [0.886, 6.365, 10.374], [5.051, 13.069, 10.375], [3.789, 5.702, 10.568], [7.954, 12.406, 10.568], [6.124, 1.37, 11.138], [3.018, 8.067, 11.139], [1.804, 0.701, 11.262], [5.967, 7.395, 11.26], [4.01, 3.251, 11.799], [0.907, 9.949, 11.792], [0.72, 4.123, 11.816], [4.884, 10.827, 11.816], [6.061, 3.202, 12.106], [2.958, 9.902, 12.107], [2.121, 2.526, 12.134], [6.283, 9.224, 12.134], [8.241, 13.371, 12.316], [4.07, 6.667, 12.317], [7.627, 6.25, 12.379], [4.525, 12.955, 12.379], [5.812, 5.288, 12.909], [2.706, 12.0, 12.897], [2.3, 6.137, 13.114], [6.466, 12.855, 13.113], [0.247, 1.922, 13.14], [4.412, 8.617, 13.133], [3.069, 1.227, 13.426], [7.236, 7.923, 13.418], [8.868, 15.388, 15.407], [12.463, 15.246, 15.302], [10.656, 18.795, 15.332], [14.17, 18.642, 15.32], [9.275, 22.047, 15.285], [5.661, 22.146, 15.394], [11.103, 25.313, 15.29], [7.601, 25.418, 15.282], [10.65, 13.657, 18.357], [7.019, 13.684, 18.367], [11.531, 17.011, 18.368], [7.896, 17.032, 18.398], [12.455, 20.356, 18.392], [8.805, 20.368, 18.366], [13.91, 23.751, 18.395], [10.267, 23.703, 18.369], [9.13, 15.348, 21.378], [12.763, 15.348, 21.378], [10.304, 18.699, 21.378], [13.938, 18.699, 21.378], [11.479, 22.05, 21.378], [7.845, 22.05, 21.378], [12.653, 25.401, 21.378], [9.02, 25.401, 21.378], [10.359, 13.672, 24.355], [6.726, 13.672, 24.355], [11.534, 17.023, 24.355], [7.9, 17.023, 24.355], [12.708, 20.374, 24.355], [9.075, 20.374, 24.355], [13.882, 23.725, 24.355], [10.249, 23.725, 24.355]]}, "structure_relaxed_by_DFT": {"cell_angstrom": [[7.267, 0.0, 0.0], [1.064, 13.404, 0.0], [0.0, 0.0, 29.855]], "elements": ["O", "O", "O", "O", "O", "O", "O", "O", "Hf", "Hf", "Hf", "Hf", "Hf", "Hf", "Hf", "Hf", "O", "O", "O", "O", "O", "O", "O", "O", "O", "O", "O", "O", "O", "O", "O", "O", "Hf", "Hf", "Hf", "Hf", "Hf", "Hf", "Hf", "Hf", "O", "O", "O", "O", "O", "O", "O", "O", "O", "O", "O", "O", "O", "O", "O", "O", "Hf", "Hf", "Hf", "Hf", "Hf", "Hf", "Hf", "Hf", "O", "O", "O", "O", "O", "O", "O", "O", "Na", "Na", "Na", "Na", "Na", "Na", "Na", "Na", "Na", "Na", "Na", "Na", "Na", "Na", "Na", "Na", "Na", "Na", "Na", "Na", "Na", "Na", "Na", "Na", "Na", "Na", "Na", "Na", "Na", "Na", "Na", "Na"], "positions_angstrom": [[3.306, 3.54, 5.5], [7.472, 10.242, 5.5], [6.206, 2.864, 5.762], [3.104, 9.566, 5.762], [1.013, 5.406, 5.832], [5.178, 12.108, 5.832], [4.812, 6.222, 6.024], [1.711, 12.924, 6.024], [2.962, 5.24, 6.432], [7.127, 11.941, 6.432], [6.527, 4.831, 6.506], [3.426, 11.533, 6.506], [4.325, 2.302, 6.684], [1.224, 9.004, 6.684], [0.366, 1.568, 6.77], [4.532, 8.27, 6.77], [5.73, 0.674, 7.08], [2.629, 7.376, 7.08], [2.417, 1.566, 7.152], [6.583, 8.268, 7.152], [4.611, 4.088, 7.614], [1.51, 10.79, 7.614], [0.294, 3.426, 7.744], [4.459, 10.128, 7.744], [6.773, 5.786, 8.302], [3.672, 12.488, 8.302], [2.439, 5.121, 8.471], [6.604, 11.823, 8.471], [0.431, 0.906, 8.705], [4.596, 7.608, 8.705], [4.34, 1.838, 8.887], [1.239, 8.54, 8.887], [2.438, 0.87, 9.251], [6.603, 7.572, 9.251], [5.83, 0.379, 9.336], [2.729, 7.081, 9.336], [0.58, 4.411, 9.484], [4.746, 11.113, 9.484], [3.993, 3.908, 9.627], [0.89, 10.61, 9.627], [2.122, 2.944, 9.948], [6.285, 9.645, 9.946], [5.986, 3.92, 10.159], [2.884, 10.62, 10.156], [0.889, 6.359, 10.353], [5.056, 13.062, 10.354], [3.789, 5.703, 10.532], [7.957, 12.408, 10.531], [6.156, 1.385, 11.082], [3.046, 8.081, 11.084], [1.838, 0.709, 11.229], [5.998, 7.405, 11.227], [4.025, 3.191, 11.687], [0.92, 9.894, 11.683], [0.699, 4.094, 11.748], [4.861, 10.797, 11.745], [6.076, 3.19, 12.115], [2.968, 9.89, 12.113], [2.137, 2.524, 12.165], [6.296, 9.225, 12.165], [8.268, 13.367, 12.295], [4.096, 6.658, 12.298], [7.633, 6.221, 12.386], [4.536, 12.923, 12.388], [5.757, 5.299, 12.816], [2.655, 12.007, 12.809], [2.328, 6.126, 13.035], [6.498, 12.84, 13.032], [0.263, 1.882, 13.099], [4.421, 8.578, 13.091], [3.104, 1.198, 13.382], [7.271, 7.898, 13.372], [8.844, 15.443, 15.385], [12.416, 15.216, 15.306], [10.629, 18.707, 15.248], [14.131, 18.514, 15.296], [9.163, 22.014, 15.312], [5.564, 22.187, 15.364], [11.095, 25.22, 15.254], [7.601, 25.324, 15.189], [10.545, 13.624, 18.332], [6.948, 13.667, 18.301], [11.496, 17.002, 18.3], [7.859, 17.015, 18.366], [12.553, 20.34, 18.326], [8.904, 20.306, 18.361], [13.907, 23.752, 18.332], [10.251, 23.668, 18.322], [9.135, 15.342, 21.314], [12.768, 15.342, 21.314], [10.31, 18.693, 21.314], [13.943, 18.693, 21.314], [11.484, 22.044, 21.314], [7.851, 22.044, 21.314], [12.658, 25.395, 21.314], [9.025, 25.395, 21.314], [10.365, 13.666, 24.29], [6.731, 13.666, 24.29], [11.539, 17.017, 24.29], [7.906, 17.017, 24.29], [12.713, 20.368, 24.29], [9.08, 20.368, 24.29], [13.888, 23.719, 24.29], [10.254, 23.719, 24.29]]}, "work_of_adhesion_is_capped": "The calculated work to part is larger than the metal's own work of cohesion, so the work of adhesion is the latter. The work to part is the interface's, and a margin of under about 0.1 J/m² doesn't settle which would break first.", "notes_on_the_results": {"warnings": ["The first layer's atoms have moved sideways against one another by 1.0 Å in rms, so that layer has turned or rearranged under the rest of the film, and the results are for that structure. In PET-MAD this placing takes 0.60 J/m² to part, against a median of 0.59 for all 16."]}, "run_times": ["search of a film's placings with PET-MAD (104 atoms): 122 s on 16 vCPUs (AMD EPYC).", "r²SCAN+rVV10 relaxation of a slab, 5 runs (32 to 104 atoms): 29 to 350 s each on 16 vCPUs (AMD EPYC).", "r²SCAN+rVV10 levels of a slab (104 atoms): 56 s on 16 vCPUs (AMD EPYC)."]}